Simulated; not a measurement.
{"formula": "KZnF3", "space_group": "Pm-3m", "property": "the electronic and static permittivities, Born charges and optical vibrations at Γ", "method": {"name": "the dielectric response, starting from the crystal as relaxed in LDA", "program": "our DFT code", "run_in": "LDA", "as_run": ["Our DFT code calculated the response to a field and the vibrations at Γ by perturbation theory in LDA, for the relaxed crystal."], "by_quantity": ["birefringence: LDA, of the electrons alone, at long wavelengths; in size", "refractive index: LDA, of the electrons alone, at long wavelengths"], "in_general": "Perturbation theory gives the electronic permittivity and, except in most magnets, the Born charges. Where it can't take the ground state's functional, another stands in. Harmonic vibrations give the ions' part. Against measurements, r²SCAN's electronic permittivity was typically 5% off (HSE06's 2%), at worst 31% high or 66% low, and the top frequency 3%. Across 120 crystals, r²SCAN's static permittivity was typically 4% off below 20, and 21% above. Our DFT code gives the electrons' response and force constants. A repeat uses VASP. Our own scripts take slopes where runs give only forces or Berry phases, impose symmetry and sum rules, find the modes, and apply Gonze and Lee's formulas."}, "notes": ["Our DFT code calculated the response to a field and the vibrations at Γ by perturbation theory in LDA, for the relaxed crystal."], "structure": {"cell": {"a": 3.973}, "sites": [["K", "1a", 0, 0, 0], ["Zn", "1b", 0.5, 0.5, 0.5], ["F", "3c", 0, 0.5, 0.5]], "relaxed_in": "LDA", "starting_structure": "a measured one from the Crystallography Open Database"}, "values": {"electronic_permittivity": 2.46, "static_permittivity": 9.3, "refractive_index": 1.569, "birefringence": 0, "lowest_optical_vibration_at_Γ_in_cm⁻¹": 128, "highest_vibration_at_Γ_without_the_longitudinal_shift_in_cm⁻¹": 459, "highest_vibration_at_Γ_with_the_longitudinal_shift_in_cm⁻¹": 525}, "notes_on_the_results": {"notes": ["Electronic permittivity ε∞, with the ions held: 2.46. Well below the gap and above the vibrations, the mean gives a refractive index of 1.569.", "Born charges in e, as means over directions: K +1.20, Zn +2.29, F −1.17 (principal values −1.70, −0.90 and −0.90).", "Static permittivity, with the ions free and the cell held: 9.34. Of the 6.88 that the ions add to the mean, 3.43 comes from the vibration at 180 cm⁻¹ (kinetic energy 62% F and 38% Zn), 2.88 from that at 128 cm⁻¹ (76% K, 14% F and 10% Zn) and 0.57 from that at 459 cm⁻¹ (89% F and 11% Zn). The polar vibrations' mean frequency, weighted by what each adds and taken over inverse squares, is 155 cm⁻¹.", "Optical vibrations at Γ, without the longitudinal shift, in cm⁻¹: 128* (×3), 144 (×3), 180* (×3), 459* (×3). Those marked * are infrared-active. The lowest one's kinetic energy is 76% K, 14% F and 10% Zn, and the highest one's 89% F and 11% Zn. With the field that a long polar wave brings, the highest frequency in any direction is 525 cm⁻¹, and that vibration's kinetic energy is 81% F and 18% Zn."]}, "run_times": {"this_calculation": ["Our DFT code, LDA DFPT Γ-point phonons, permittivity and Born charges with their ground state (5 atoms, 128 k-points): 18 s on 4 vCPUs (AMD EPYC)."]}}